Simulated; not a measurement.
{"formula": "V2Ni9Pt", "space_group": "P4/mmm", "property": "magnetic ground state among collinear orders", "method": {"name": "r²SCAN", "program": "dft", "known_error": "On metals of V to Ni other than oxides and halides in our tests, it told rightly whether a magnet has a net moment or is an antiferromagnet in 82 of 96, made strong magnets' net moments 14% too large on average, and gave moments to 13 of 22 that have no magnetic order. Its competing phases and elements may have used any of our builds. Put on one zero, their energies agreed within 0.13 meV per atom in nine of ten, but about one magnetic run in fifty ended in another state."}, "notes": ["The values leave out spin–orbit coupling."], "values": {"magnetic_order": "none", "kind_of_order_is_decided_in_this_method": true, "net_moment_μB_per_formula_unit": 0.0}, "structure": {"cell": {"a": 3.556, "c": 10.594}, "sites": [["V", "2g", 0, 0, 0.3308], ["Ni", "1c", 0.5, 0.5, 0], ["Ni", "2e", 0, 0.5, 0.5], ["Ni", "2h", 0.5, 0.5, 0.339], ["Ni", "4i", 0, 0.5, 0.1786], ["Pt", "1a", 0, 0, 0]], "relaxed_in": "r²SCAN", "starting_structure": "a calculated one from the Alexandria database"}, "ground_state": {"method": "r²SCAN", "program": "dft", "energy_above_hull_meV_per_atom": 49}, "notes_on_the_results": {"notes": ["No lower state came from starting with parallel or opposed spins. The first, coarse run had moments, which died in the relaxation."]}}